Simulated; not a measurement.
{"formula": "MoNi3Pd3", "space_group": "P6_3/m", "property": "optical response and colour of a metal", "method": {"name": "r²SCAN", "program": "dft", "known_error": "In our tests on 21 metals, its reflectance near 633 nm missed the measured one by 4 percentage points in the median, but by 19 to 28 in copper, TiN and AuAl₂, and in an earlier test by 38 in VN."}, "notes": ["The spectrum is that of independent particles, without local fields or spin–orbit coupling. The free electrons' damping isn't calculated, but taken as 0.1 eV. The transitions between bands are smeared by 0.1 eV, and their lifetimes, which would smooth peaks and dips, are left out.", "A reflectance is a flat surface's at normal incidence, and the colour is that of its mirror reflection in daylight. They and ε are means over polarisations. The film is free-standing and has that mean ε, and the sunlight is AM1.5G. The sphere is far smaller than the wavelength, and a value for a range is a mean over photon energy.", "The lowest plasmon is taken as the first energy at which ε₁ rises through zero with an ε₂ under 2, or under 5 if that zero is sharp. The strongest peak of energy loss can lie far higher. Over 8 eV ε₁ often grazes zero, so the plasmon can be many eV wide, and another zero could have counted. Its energy hasn't been tested against measurement."], "structure": {"cell": {"a": 7.033, "c": 4.261}, "sites": [["Mo", "2c", "1/3", "2/3", 0.25], ["Ni", "6h", 0.4887, 0.104, 0.25], ["Pd", "6h", 0.0534, 0.7997, 0.25]], "relaxed_in": "r²SCAN", "starting_structure": "a calculated one from the Alexandria database"}, "values": {"unscreened_plasma_energy_of_free_electrons_eV": 2.18, "least_unscreened_plasma_energy_over_polarisations_eV": 2.1, "polarisation_of_plasmon_and_onset": "none, as they are those of the mean ε", "lowest_plasmon_eV": 8.9, "interband_onset_eV": null, "reflectance_percent": {"450 nm": 66, "550 nm": 68, "633 nm": 68, "650 nm": 68}, "permittivity_at_633_nm": {"ε1": -10, "ε2": 37}, "interband_ε2": {"0.5 eV": 116, "0.75 eV": 106, "1 eV": 78, "1.25 eV": 59, "1.5 eV": 49, "2 eV": 36, "3 eV": 18, "5 eV": 6.4}, "plasmonic_quality_−ε1/ε2_at_633_nm": 0.28, "colour_CIELAB": {"L*": 86, "a*": -1, "b*": 1, "C*": 1}, "sunlight_absorbed_by_an_opaque_piece_percent": 31, "daylight_through_a_10_nm_film_percent": 12, "width_of_hyperbolic_range_eV": 0.0, "absorption_of_a_small_sphere_in_water_um2_per_um3": {"400 to 700 nm": 9.4, "700 to 1350 nm": 2.7}, "mean_interband_ε2_from_800_to_2500_nm": 81}, "ground_state": {"method": "r²SCAN", "program": "dft", "energy_above_hull_meV_per_atom": 66, "magnetic_order": "none"}, "notes_on_the_results": {"notes": ["The free electrons' plasma energy is 2.18 eV (2.1 across c and 2.3 along c). With the transitions between bands, the lowest plasmon lies at 8.90 eV, where the mean ε₁ rises through zero and ε₂, with the free electrons' part, is 1.6.", "The mean ε₂ of the transitions between bands is already over 1 at 0.3 eV, the lowest energy that is looked at, so no onset is given. A clear window, in which it stays under 1 just above the plasmon, is looked for only where the plasmon lies under 5 eV.", "At 633 nm, depending on the polarisation, it reflects 67% across c and 70% along c, a contrast of 3 points.", "The absorption of a small sphere of it in water has no strong, clear peak between 0.5 and 5 eV, but rises to 78 μm² per μm³ by 5 eV. The sphere's plasmon needs ε₁ near −3.5 and a small ε₂.", "From 0.76 eV to 0.98 eV, ε₁ is negative for one polarisation and positive for another. But to count as hyperbolic it has to be larger in size than ε₂ in both, and no such range is 0.05 eV wide. Within that stretch it comes nearest at 0.91 eV, where ε is 4.9 + 85i across c and −7.1 + 102i along c."]}, "run_times": {"this_property": ["r²SCAN single point with independent-particle optics (14 atoms, 360 k-points, 251 bands, k·p interpolation between the k-points): 4.4 min on 4 vCPUs (AMD EPYC)."]}}